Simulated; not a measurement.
{"material": "amorphous SiO₂/largely crystalline HfO₂ with an oxide layer of 50% Ge and 50% Sr, at 3.6×10¹⁴ cations/cm²", "family": "thinner and thicker dipole layers between amorphous silica and largely crystalline hafnia", "design": {"dopant": "Sr", "codopant": "Ge", "share": 50, "cations": 4}, "added_cations_1e14_per_cm2": {"Ge": 1.81, "Sr": 1.81}, "method": "Learned potentials made this structure. NEP89 quenched the two films, and PET-MAD relaxed them, and then, with every mass set to 25 u, melted the middle of the stack at 5000 K, held it at 3200 K for 4.5 ps, cooled it to 1400 K in 9 ps and then to 100 K, and relaxed it. r²SCAN at 500 eV (PAW, Γ point, dipole correction) then relaxed it for up to 12 steps, towards 0.12 eV/Å. Atoms tagged 0 stayed where the potentials put them, and those tagged 2 moved as one body. The undoped stacks' and crystalline oxides' values were calculated beforehand in the DFT code, with the same PAW files. A threshold shift is the vacuum step of a blank, which is the same stack with a layer of HfO₂, less this stack's. The blank's layer has as many cations as this one. What HSE06 adds to the blank is taken from a blank with eight. No cell was tested for whether bonds still join the silica to the hafnia.", "check_against_measurements": "At this dose the method failed its check. With La, Al and Y, mean shifts from the blank were 0.165 V off, where predicting no shift gives 0.166, though the three came out in the measured order. From the stack with no layer, which wasn't the check's zero, they were 0.05 V off. The measured values were interpolated or scaled from other doses, and the other elements and quantities are unchecked at this one. No measured shift was compared for Ge. Measured with Sr alone, in other stacks: the most negative of five caps of unknown dose (Kirsch et al., Applied Physics Letters, 2008), whose shifts were 0.25 to 0.6 V in size (Sivasubramani et al., VLSI Symposium 2007).", "limits": "There is no silicon channel, gate metal or fixed charge, and the layer was put at the interface by hand. The potentials have no explicit long-range electrostatics. PET-MAD's energies favour large dipoles more than r²SCAN's do, so it probably exaggerates differences between layers. The slab's free faces can set its gap. The melt's height is fixed by an assumed volume for each oxide, which the added thickness mostly repeats.", "note": "This is one small glass. Its step scatters from glass to glass by 0.6 to 1.2 V, depending on the layer, so only the mean of many is a prediction. A state's shares are as the DFT code divides it among the atoms, and another division would give other shares.", "zero_of_the_shifts": "The blank only adds HfO₂ to HfO₂, which should shift nothing, yet its vacuum step lies 0.21 ± 0.05 V from that of the stack with no layer, for an unknown cause. So the zero of these shifts is unsure by about that much, and those from the blank were mostly more negative than the measured ones.", "threshold_shift_of_all_cells_V": {"mean": -0.44, "standard_error": 0.072, "cells": 128, "mean_from_the_stack_with_no_layer": -0.226}, "r2SCAN": {"vacuum_step_hafnia_less_silica_eV": -1.217, "slab_gap_eV": 3.992, "highest_filled_state_shares": {"O": 0.94, "Si": 0.04, "Hf": 0.01, "Sr": 0.01, "Ge": 0.0}, "lowest_empty_state_shares": {"O": 0.41, "Si": 0.0, "Hf": 0.59, "Sr": 0.0, "Ge": 0.0}, "threshold_shift_V": 0.298, "largest_force_left_eV_per_angstrom": 0.092, "dopants": {"Ge": {"effective_coordination_number": 3.97, "oxygen_bond_angstrom": 1.741, "share_of_its_oxygens_on_Si": 0.57, "share_of_its_oxygens_on_Hf": 0.29}, "Sr": {"effective_coordination_number": 5.94, "oxygen_bond_angstrom": 2.555, "share_of_its_oxygens_on_Si": 0.54, "share_of_its_oxygens_on_Hf": 0.62}}, "Si_O_Si_bridges": 44, "oxygens_on_one_Si": 8, "O_O_bonds": 0}, "structure_from_the_learned_potentials": {"cell_angstrom": [10.5, 10.5, 28.0], "elements": "O Si O Si O O O O O O Si O Si O O O O Si O Si O O O Si O O Si O O O O Si Si Si O O Si O Si O O O O O O O Si Si Si O Si O Si Si O Si O O O O Si O Si Si O O O O O O Si O O Hf O O Hf Hf Hf Hf O Hf O O Hf O Hf Hf Hf Hf O Hf O O O Hf O O Hf Hf O O O O O O O O O O O Hf Hf O O O O O Hf O Hf Hf O Hf Hf O O O Hf O O O O O O O Hf O O O O O O O Sr Sr O Ge O O O O Ge O", "tags": "0111001110100100101001000110011000001110001100011101000001111011111110112112122221121222211112211221122221221212112122212112111222211211111212111111111111", "positions_angstrom": [[3.092, 1.121, 7.692], [9.738, 9.358, 12.717], [5.286, 5.859, 9.942], [4.474, 9.121, 12.039], [2.183, 6.984, 5.9], [3.866, 6.94, 7.941], [1.814, 2.078, 9.839], [0.328, 8.025, 10.237], [4.205, 9.376, 13.589], [9.058, 6.115, 8.61], [1.485, 9.131, 10.692], [5.565, 9.463, 7.533], [1.804, 0.98, 8.657], [0.208, 5.535, 10.44], [3.583, 2.873, 5.877], [0.832, 9.074, 6.539], [7.673, 1.072, 10.195], [8.568, 6.41, 7.099], [1.764, 10.05, 9.411], [7.041, 9.083, 8.095], [3.903, 4.361, 8.174], [8.141, 4.962, 15.341], [1.005, 6.893, 8.212], [4.42, 4.039, 6.66], [9.868, 6.897, 6.21], [5.168, 7.647, 11.954], [5.205, 4.017, 13.637], [9.535, 0.22, 5.531], [8.294, 2.97, 8.16], [0.744, 1.723, 12.392], [3.03, 8.917, 11.234], [8.001, 0.454, 6.063], [0.483, 0.132, 6.265], [3.167, 1.306, 6.086], [6.786, 10.088, 5.326], [8.024, 4.979, 6.476], [1.612, 5.457, 11.253], [7.091, 5.895, 11.789], [7.641, 4.381, 11.991], [7.524, 7.674, 7.341], [7.779, 2.079, 5.885], [0.487, 0.898, 7.712], [7.154, 8.995, 9.682], [1.651, 6.459, 12.566], [7.997, 10.326, 7.593], [5.934, 3.531, 6.867], [3.774, 6.914, 6.296], [8.359, 2.517, 9.751], [0.836, 2.595, 11.041], [0.612, 9.725, 11.921], [7.532, 3.424, 6.809], [9.9, 7.814, 13.266], [3.947, 5.738, 9.048], [5.308, 9.598, 5.936], [4.627, 8.132, 5.585], [0.841, 7.464, 6.688], [4.285, 0.281, 5.519], [9.887, 2.582, 10.295], [5.654, 10.146, 11.436], [1.357, 1.274, 15.172], [7.199, 10.14, 10.852], [4.343, 5.45, 5.832], [10.419, 6.685, 9.374], [5.524, 6.154, 11.517], [7.55, 3.651, 10.561], [1.488, 7.77, 14.927], [1.6, 3.904, 11.631], [2.787, 5.832, 10.198], [8.343, 9.606, 11.897], [1.712, 0.873, 5.454], [0.641, 6.902, 13.833], [6.688, 3.613, 13.052], [3.737, 3.114, 20.668], [6.466, 8.43, 17.469], [2.504, 3.229, 17.079], [8.937, 8.36, 22.622], [1.422, 8.137, 17.031], [10.234, 3.109, 22.25], [2.323, 8.361, 21.15], [4.986, 3.109, 22.252], [6.458, 10.109, 20.86], [6.429, 1.304, 17.471], [5.119, 4.79, 18.221], [8.986, 6.608, 20.664], [9.055, 10.134, 18.603], [8.937, 1.362, 22.622], [10.234, 6.608, 22.25], [10.235, 10.108, 22.251], [7.571, 1.359, 21.147], [1.235, 4.861, 17.539], [2.556, 8.278, 18.875], [4.018, 3.047, 18.442], [5.241, 6.974, 16.739], [8.986, 10.108, 20.665], [3.688, 8.362, 22.626], [6.628, 5.03, 16.649], [10.272, 1.199, 18.369], [3.688, 4.866, 22.626], [2.322, 4.862, 21.151], [4.029, 6.549, 18.48], [5.4, 4.88, 15.036], [0.878, 4.86, 22.673], [3.688, 1.362, 22.625], [8.938, 4.861, 22.623], [1.209, 6.611, 20.861], [9.728, 10.405, 13.965], [8.988, 3.11, 20.664], [6.131, 8.358, 22.67], [7.713, 10.128, 17.085], [6.459, 3.109, 20.862], [2.65, 6.457, 16.979], [4.985, 10.108, 22.251], [1.327, 1.583, 17.185], [7.859, 8.362, 19.062], [6.13, 1.359, 22.673], [10.318, 8.691, 18.135], [1.208, 3.11, 20.863], [1.209, 10.111, 20.862], [7.572, 4.859, 21.147], [10.343, 4.86, 18.976], [2.321, 1.361, 21.151], [9.132, 6.584, 18.524], [5.094, 8.355, 18.91], [7.571, 8.36, 21.147], [3.805, 10.08, 18.527], [2.642, 4.89, 19.046], [5.123, 1.273, 18.985], [3.737, 10.111, 20.667], [4.985, 6.609, 22.251], [6.458, 6.609, 20.86], [3.737, 6.612, 20.666], [7.866, 4.928, 18.919], [7.704, 6.794, 17.095], [0.88, 8.36, 22.674], [7.47, 3.089, 17.152], [2.572, 1.361, 18.915], [9.037, 3.197, 18.494], [4.931, 2.369, 16.729], [0.003, 3.278, 17.03], [0.88, 1.359, 22.674], [0.101, 6.504, 17.094], [6.13, 4.858, 22.672], [9.133, 4.463, 12.59], [9.515, 2.64, 14.566], [3.963, 6.99, 14.545], [3.839, 0.89, 14.855], [4.225, 2.813, 13.707], [9.368, 4.369, 14.332], [0.262, 5.453, 14.513], [2.295, 10.091, 17.016], [7.838, 1.403, 19.053], [4.666, 5.234, 12.58], [0.104, 1.425, 13.977], [5.168, 10.066, 16.943]]}, "structure_after_r2SCAN": {"cell_angstrom": [10.5, 10.5, 28.0], "elements": "O Si O Si O O O O O O Si O Si O O O O Si O Si O O O Si O O Si O O O O Si Si Si O O Si O Si O O O O O O O Si Si Si O Si O Si Si O Si O O O O Si O Si Si O O O O O O Si O O Hf O O Hf Hf Hf Hf O Hf O O Hf O Hf Hf Hf Hf O Hf O O O Hf O O Hf Hf O O O O O O O O O O O Hf Hf O O O O O Hf O Hf Hf O Hf Hf O O O Hf O O O O O O O Hf O O O O O O O Sr Sr O Ge O O O O Ge O", "tags": "0111001110100100101001000110011000001110001100011101000001111011111110112112122221121222211112211221122221221212112122212112111222211211111212111111111111", "positions_angstrom": [[3.092, 1.121, 7.692], [9.712, 9.291, 12.701], [5.323, 5.889, 9.872], [4.473, 9.118, 11.976], [2.183, 6.984, 5.9], [3.866, 6.94, 7.941], [1.821, 2.127, 9.786], [0.296, 8.026, 10.222], [4.167, 9.349, 13.518], [9.058, 6.115, 8.61], [1.477, 9.103, 10.695], [5.565, 9.463, 7.533], [1.804, 0.98, 8.657], [0.232, 5.505, 10.388], [3.583, 2.873, 5.877], [0.832, 9.074, 6.539], [7.664, 1.084, 10.185], [8.568, 6.41, 7.099], [1.716, 10.083, 9.453], [7.041, 9.083, 8.095], [3.903, 4.361, 8.174], [8.157, 5.02, 15.235], [1.005, 6.893, 8.212], [4.42, 4.039, 6.66], [9.868, 6.897, 6.21], [5.184, 7.659, 11.886], [5.222, 4.026, 13.522], [9.535, 0.22, 5.531], [8.294, 2.97, 8.16], [0.728, 1.613, 12.266], [3.045, 8.882, 11.158], [8.001, 0.454, 6.063], [0.483, 0.132, 6.265], [3.167, 1.306, 6.086], [6.786, 10.088, 5.326], [8.024, 4.979, 6.476], [1.609, 5.412, 11.229], [7.129, 5.944, 11.725], [7.679, 4.433, 11.939], [7.524, 7.674, 7.341], [7.779, 2.079, 5.885], [0.487, 0.898, 7.712], [7.149, 8.994, 9.676], [1.62, 6.439, 12.517], [7.997, 10.326, 7.593], [5.934, 3.531, 6.867], [3.774, 6.914, 6.296], [8.352, 2.523, 9.74], [0.828, 2.586, 10.989], [0.645, 9.613, 11.989], [7.532, 3.424, 6.809], [9.806, 7.732, 13.222], [3.947, 5.738, 9.048], [5.308, 9.598, 5.936], [4.627, 8.132, 5.585], [0.841, 7.464, 6.688], [4.285, 0.281, 5.519], [9.88, 2.591, 10.261], [5.657, 10.161, 11.417], [1.304, 1.335, 15.006], [7.198, 10.148, 10.833], [4.343, 5.45, 5.832], [10.414, 6.68, 9.365], [5.564, 6.178, 11.444], [7.561, 3.68, 10.527], [1.443, 7.846, 14.766], [1.569, 3.873, 11.656], [2.804, 5.794, 10.203], [8.349, 9.601, 11.858], [1.712, 0.873, 5.454], [0.603, 6.884, 13.767], [6.736, 3.659, 12.999], [3.671, 3.227, 20.428], [6.409, 8.544, 17.238], [2.428, 3.343, 16.852], [8.871, 8.473, 22.382], [1.38, 8.27, 16.842], [10.168, 3.222, 22.011], [2.257, 8.474, 20.91], [4.92, 3.222, 22.012], [6.392, 10.222, 20.62], [6.351, 1.406, 17.25], [5.062, 4.883, 18.037], [8.92, 6.722, 20.425], [8.979, 10.256, 18.366], [8.871, 1.475, 22.382], [10.168, 6.722, 22.01], [10.169, 10.221, 22.011], [7.505, 1.472, 20.907], [1.161, 4.981, 17.276], [2.503, 8.378, 18.65], [3.944, 3.163, 18.211], [5.21, 7.04, 16.542], [8.92, 10.221, 20.425], [3.622, 8.475, 22.386], [6.609, 5.147, 16.504], [10.184, 1.34, 18.138], [3.622, 4.979, 22.386], [2.256, 4.976, 20.911], [3.975, 6.644, 18.256], [5.373, 4.898, 14.912], [0.812, 4.973, 22.433], [3.622, 1.476, 22.385], [8.872, 4.974, 22.383], [1.143, 6.724, 20.622], [9.685, 10.359, 13.937], [8.922, 3.223, 20.424], [6.065, 8.472, 22.43], [7.652, 10.242, 16.849], [6.393, 3.222, 20.622], [2.611, 6.563, 16.746], [4.919, 10.222, 22.012], [1.268, 1.7, 16.992], [7.794, 8.486, 18.825], [6.064, 1.472, 22.433], [10.278, 8.856, 17.917], [1.142, 3.223, 20.623], [1.143, 10.224, 20.622], [7.506, 4.972, 20.907], [10.267, 4.961, 18.714], [2.255, 1.474, 20.911], [9.072, 6.715, 18.293], [5.036, 8.466, 18.676], [7.505, 8.473, 20.907], [3.757, 10.191, 18.304], [2.565, 5.006, 18.804], [5.054, 1.384, 18.771], [3.671, 10.224, 20.427], [4.919, 6.722, 22.011], [6.392, 6.722, 20.62], [3.671, 6.725, 20.426], [7.791, 5.058, 18.65], [7.68, 6.943, 16.854], [0.814, 8.473, 22.434], [7.395, 3.178, 16.953], [2.499, 1.475, 18.696], [8.98, 3.295, 18.25], [4.84, 2.46, 16.518], [-0.074, 3.39, 16.769], [0.814, 1.472, 22.435], [0.061, 6.666, 16.914], [6.064, 4.971, 22.433], [9.174, 4.545, 12.526], [9.422, 2.613, 14.355], [3.904, 6.967, 14.396], [3.767, 0.914, 14.675], [4.258, 2.81, 13.521], [9.378, 4.362, 14.267], [0.3, 5.431, 14.5], [2.262, 10.21, 16.81], [7.76, 1.504, 18.824], [4.694, 5.236, 12.46], [0.035, 1.392, 13.837], [5.102, 10.174, 16.719]]}, "run_times": ["melt and quench of 2 cells with the learned potential PET-MAD, 64 runs (154 atoms): 1,842 to 5,367 s each on 4 vCPUs (AMD EPYC, Intel Xeon).", "r²SCAN relaxation, 128 runs (154 atoms): 109 to 813 s each on 16 vCPUs (AMD EPYC, Intel Xeon).", "HSE06 single point, 4 runs (154 atoms): 447 to 645 s each on 16 vCPUs (AMD EPYC)."]}